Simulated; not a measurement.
{"formula": "Cs2ZrW3O12", "space_group": "C2", "property": "elastic stiffness", "method": {"name": "r²SCAN, from the stresses under strains of about 1% with the atoms relaxed, at 0 K", "program": "dft", "known_error": "In our tests of r²SCAN on semiconductors and insulators without moments, the bulk modulus was typically 6% from the measured one (167 crystals), and the shear modulus 4%, mostly too high (57)."}, "notes": ["The constants are the independent ones, in Voigt's notation, with x along a and y in the plane of a and b.", "The first three moduli are a polycrystal's, as Hill's means of Reuss's and Voigt's bounds, and they give the sound speeds and the Debye temperature. The hydrostatic bulk modulus is a single crystal's, in the limit of zero pressure. The minimum conductivity is Cahill's estimate of what vibrations alone would carry in the same solid fully disordered, at high temperature, and isn't the crystal's.", "An elastically stable crystal can still have unstable vibrations.", "The values leave out spin–orbit coupling.", "The remaining notes are on the crystal's structure and ground state.", "In a wide-gap oxide of Ti, V, Nb, Ta, Mo or W, the gap in r²SCAN is typically 0 to 15% below the measured edge of absorption, by our tests."], "values": {"bulk_modulus_GPa": 92.2, "shear_modulus_GPa": 51.9, "young_modulus_GPa": 131, "poisson_ratio": 0.26, "elastically_stable": true, "elastic_constants_GPa": {"C11": 153, "C12": 56.1, "C13": 66.7, "C22": 133, "C23": 63.7, "C33": 180, "C44": 71.7, "C55": 70.7, "C66": 41.1, "C15": -17.5, "C25": 15.6, "C35": 0.9, "C46": 15.8}, "density_g_per_cm3": 6.32, "hydrostatic_bulk_modulus_GPa": 91.2, "bulk_modulus_bounds_GPa": [91.2, 93.2], "shear_modulus_bounds_GPa": [48.4, 55.3], "universal_anisotropy_index": 0.74, "bulk_over_shear_modulus": 1.78, "young_moduli_along_x_y_z_GPa": [112, 96.4, 137], "linear_compressibilities_along_x_y_z_per_TPa": [3.66, 4.8, 2.5], "longitudinal_sound_speed_km_per_s": 5.05, "transverse_sound_speed_km_per_s": 2.86, "mean_sound_speed_km_per_s": 3.19, "debye_temperature_K": 376, "minimum_lattice_thermal_conductivity_W_per_m_K": 0.94}, "structure": {"cell": {"a": 12.877, "b": 7.465, "c": 7.391, "beta": 125.52}, "sites": [["Cs", "4c", 0.1285, 0, 0.8789], ["Zr", "2a", 0, 0.4683, 0], ["W", "2b", 0, 0.516, 0.5], ["W", "4c", 0.247, 0.2602, 0.5147], ["O", "4c", 0.0626, 0.4694, 0.7955], ["O", "4c", 0.1273, 0.3029, 0.5628], ["O", "4c", 0.1215, 0.6724, 0.5539], ["O", "4c", 0.1353, 0.2759, 0.204], ["O", "4c", 0.1317, 0.6666, 0.2044], ["O", "4c", 0.1897, 0.9828, 0.4402]], "relaxed_in": "r²SCAN", "starting_structure": "a calculated one from the Materials Project"}, "ground_state": {"method": "r²SCAN", "program": "dft", "energy_above_hull_meV_per_atom": 0, "magnetic_order": "none"}, "run_times": {"this_property": ["r²SCAN relaxation in a fixed cell for the elastic constants, 9 runs (18 atoms, 4×4×4 k-mesh): from 17 s (4 steps) to 66 s (7 steps) on 16 vCPUs (Intel Xeon), summing to 6.1 min."]}}